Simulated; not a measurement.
{"formula": "Nb3Te4Se2", "space_group": "P3m1", "property": "magnetic moments under pressure", "method": {"name": "r²SCAN+rVV10, from cells of slightly less and more volume with the shape and atoms relaxed, at 0 K", "program": "dft", "known_error": "In our tests of r²SCAN on three strongly magnetic metals, the net moment's fall with pressure was within 12% of the measured one in two of them, but three times too small in YFe₂, and in 29 crystals whose d ln m/d ln V was 1 or more, another meta-GGA found no magnetic order in half, and typically differed by a factor of two in the rest."}, "notes": ["Its molecules, chains or layers are only weakly bound to one another, so the modulus, and any slope per GPa, is rough.", "The values leave out spin–orbit coupling.", "The remaining notes are on the crystal's structure and ground state.", "r²SCAN+rVV10 can give a metal moments that are too large, or that the real one lacks, and can choose the wrong order."], "caution": "Some of these results are doubtful; see the notes after them.", "values": {"log_moment_slope_with_log_volume": 1.44, "hydrostatic_bulk_modulus_GPa": 28.6}, "structure": {"cell": {"a": 3.614, "c": 21.232}, "sites": [["Nb", "1a", 0, 0, 0], ["Nb", "1a", 0, 0, 0.3475], ["Nb", "1b", "1/3", "2/3", 0.6655], ["Te", "1a", 0, 0, 0.578], ["Te", "1a", 0, 0, 0.7529], ["Te", "1b", "1/3", "2/3", 0.0876], ["Te", "1b", "1/3", "2/3", 0.9126], ["Se", "1b", "1/3", "2/3", 0.2709], ["Se", "1b", "1/3", "2/3", 0.4241]], "relaxed_in": "r²SCAN+rVV10", "starting_structure": "a calculated one from the Alexandria database"}, "ground_state": {"method": "r²SCAN+rVV10", "program": "dft", "energy_above_hull_meV_per_atom": 42, "magnetic_order": "antiferromagnetic", "kind_of_order_is_decided_in_this_method": false}, "notes_on_the_results": {"notes": ["With 2% less and more volume (steps of 0.02 in ln V), and the shape and atoms relaxed, in the same magnetic order, the pressure changes by +0.64 and −0.51 GPa, which is a bulk modulus of 28.6 GPa. Each 1% of volume changes a by 0.16% and c by 0.68%.", "The integral of the spin density's size, which is 0.33 μB per atom, changes by −2.88% when squeezed and by +2.87% when stretched, so d ln m/d ln V is 1.44.", "Its elastic constants didn't settle whether the structure is mechanically stable, and these results are for it with its symmetry kept.", "The remaining notes are on the crystal's structure and ground state.", "The magnetic order is undecided, since the lowest states are too close to rank with confidence."]}, "run_times": {"this_property": ["r²SCAN+rVV10 relaxation in a fixed cell, 5 runs (18 atoms, 225 k-points, spin-polarised): from 47 s to 2.9 min (both of those: 3 steps) on 16 vCPUs, summing to 7.0 min."]}}